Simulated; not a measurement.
{"formula": "KBaNbSe4", "space_group": "P2_1/m", "property": "orbital make-up of the electronic states", "method": {"name": "r²SCAN+rVV10, with Löwdin's projections of the states", "program": "our DFT code", "known_error": "In our tests on 61 crystals, our DFT code and VASP agreed within 0.05 eV on a centre and 1 point on a share nine times in ten, but another choice of orbitals often changes a share by 10 to 60% of itself, and typically moves a centre by 0.1 eV, or by 0.3 for an early metal's d and 0.7 for a metal's p."}, "notes": ["Our DFT code projects the states on free atoms' orbitals, made orthogonal by Löwdin's method, and our own script averages over energy, so counts and shares are approximate.", "A shell's centre is the mean energy of the middle 80% of its filled states, over all its element's atoms, and its marks are the means around their 10% and 90% points. Its count includes its share of the bonds, so a formally empty shell has one too.", "Energies are from the valence-band top, and states are counted down to −17 eV. A shell may have gaps between its marks, so its centre is a mean and needn't be a level. Weight in a distant band can pull a mark far out, and the centre too.", "The shares of the highest filled and the lowest empty state are means over any states that are degenerate with them. Those within 0.3 eV can differ, since a flatter band nearby can outweigh that state.", "The rest of the states lies in shells that aren't named, such as most elements' outer s, or in no orbital, as between the atoms. Most metals' empty p shells aren't projected on, so their neighbours' counts and shares take in part of that weight.", "The empty d shell of Ba is projected on for the shares, and not for the counts.", "The d shell of Ba is wide enough to take in part of the neighbours' states, so its weight in the filled states can be too high.", "These states are calculated without spin–orbit coupling, which would split Ba 5p and Se 4p.", "The remaining notes are on the crystal's structure and ground state.", "The gap in r²SCAN+rVV10 is typically 20 to 30% too narrow, by our tests."], "values": {"filled_shells": {"K 3p": {"electrons_per_atom": 6.0, "centre_eV": -13.17, "lower_mark_eV": -13.2, "upper_mark_eV": -13.0}, "Ba 5p": {"electrons_per_atom": 6.0, "centre_eV": -12.32, "lower_mark_eV": -12.8, "upper_mark_eV": -11.4}, "Nb 4d": {"electrons_per_atom": 4.0, "centre_eV": null, "lower_mark_eV": null, "upper_mark_eV": -1.5}, "Se 4p": {"electrons_per_atom": 4.8, "centre_eV": -1.61, "lower_mark_eV": -2.8, "upper_mark_eV": -0.5}}, "shares_within_0.3_eV_of_the_valence_band_top_percent": {"Se 4p": 93, "Ba 5d": 3, "Nb 4d": 2, "the rest": 2}, "shares_within_0.3_eV_of_the_conduction_band_bottom_percent": {"Nb 4d": 61, "Se 4p": 23, "Ba 5d": 8, "the rest": 8}, "shares_of_the_highest_filled_state_percent": {"Se 4p": 95, "Nb 4d": 2, "Ba 5d": 1, "the rest": 2}, "shares_of_the_lowest_empty_state_percent": {"Nb 4d": 65, "Se 4p": 19, "Ba 5d": 7, "the rest": 8}}, "structure": {"cell": {"a": 7.315, "b": 7.144, "c": 9.146, "beta": 108.02}, "sites": [["K", "2e", 0.2098, 0.25, 0.4253], ["Ba", "2e", 0.2734, 0.25, 0.9522], ["Nb", "2e", 0.7015, 0.25, 0.7908], ["Se", "2e", 0.8767, 0.25, 0.0615], ["Se", "2e", 0.9099, 0.25, 0.6343], ["Se", "4f", 0.4875, 0.5118, 0.737]], "relaxed_in": "r²SCAN+rVV10", "starting_structure": "a calculated one from the Alexandria database"}, "ground_state": {"method": "r²SCAN+rVV10", "program": "our DFT code", "energy_above_hull_meV_per_atom": 0, "magnetic_order": "none"}, "notes_on_the_results": {"notes": ["Part of Nb 4d lies far down, among the s bands, which pull its lower mark down to −6.9 eV, and can pull its centre too, which comes out at −2.27 eV, so neither is given as a value.", "The highest energy at which K 3p holds most of the states is −13.10 eV, and the next band begins 0.15 eV above that. The highest energy at which Ba 5p holds most of the states is −12.25 eV, with no empty range between that and the next filled states."]}, "run_times": {"this_property": ["Our DFT code, r²SCAN+rVV10 single point with density of states, 2 runs (14 atoms, 48 k-points, 448-point k-mesh for the density of states): 63 s to 1.7 min each on 16 vCPUs (Intel Xeon).", "Of these, the runs added for the analysis of the shells (methods run: r²SCAN+rVV10) used 27 vCPU-minutes.", "Of these, the runs added for the analysis of the band edges (methods run: r²SCAN+rVV10) used 17 vCPU-minutes.", "A calculation may also rest on runs that weren't added for it."]}}